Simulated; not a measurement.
{"formula": "C6H10N18O2", "space_group": "P-1", "property": "refractive index and optical absorption", "method": {"name": "r²SCAN+rVV10 by independent particles, moved to HSE06's gap, without excitons, local fields, phonons or spin–orbit coupling", "program": "dft", "known_error": "In our tests on three crystals of molecules or rare-gas atoms the refractive index was 6 to 9% too high, partly because their relaxed cells are denser than the measured ones."}, "notes": ["Local fields, which are strong in a molecule or a molecular ion, would lower the index most along its bonds, and can halve the birefringence, though they hardly changed a carbonate's.", "The onsets rest on HSE06's gap, which is too narrow in such crystals, and leave out excitons, which lower a real edge and so take back much of that error, or reverse it. In our two tests, that gap lay 0.3 and 0.4 eV above the measured edge of absorption.", "Coordinates of k are in the reciprocal axes of the conventional cell.", "The remaining notes are on the crystal's structure and ground state.", "In a crystal of molecules, the gap in r²SCAN+rVV10 was typically 35 to 45% narrower than by G₀W₀ in our tests."], "values": {"refractive_index_at_long_wavelengths": 1.78, "electronic_permittivity": 3.17, "refractive_index_at_589_nm": 1.83, "refractive_index_at_589_nm_by_polarisation": {"at 42° from c": 1.54, "at 30° from a": 1.86, "at 32° from b": 2.05}, "birefringence_at_long_wavelengths": 0.443, "birefringence_at_589_nm": 0.51, "abbe_number": 20, "onset_of_direct_absorption_at_1_per_μm_eV": 4.04, "onset_above_band_gap_eV": 0.05, "onset_of_direct_absorption_at_10_per_μm_eV": 4.38, "direct_absorption_at_589_nm_per_μm": 0, "efficiency_of_an_ideal_solar_cell_0.5_μm_thick_by_direct_absorption_percent": 0.0}, "structure": {"cell": {"a": 6.33, "b": 7.935, "c": 8.364, "alpha": 65.94, "beta": 66.36, "gamma": 74.83}, "sites": [["C", "2i", 0.0131, 0.0973, 0.4581], ["C", "2i", 0.0695, 0.6014, 0.6625], ["C", "2i", 0.4243, 0.9618, 0.9827], ["H", "2i", 0.0876, 0.3286, 0.8039], ["H", "2i", 0.263, 0.4485, 0.2995], ["H", "2i", 0.3464, 0.4247, 0.7199], ["H", "2i", 0.3924, 0.8526, 0.6213], ["H", "2i", 0.4786, 0.8187, 0.4189], ["O", "2i", 0.3648, 0.672, 0.2406], ["N", "2i", 0.1505, 0.3549, 0.3363], ["N", "2i", 0.1603, 0.7642, 0.5856], ["N", "2i", 0.1822, 0.4366, 0.7187], ["N", "2i", 0.2034, 0.1674, 0.4115], ["N", "2i", 0.2056, 0.7743, 0.0087], ["N", "2i", 0.2095, 0.9222, 0.8611], ["N", "2i", 0.3387, 0.7957, 0.0884], ["N", "2i", 0.3427, 0.0392, 0.8409], ["N", "2i", 0.3903, 0.7671, 0.5587]], "relaxed_in": "r²SCAN+rVV10", "starting_structure": "a measured one from the Crystallography Open Database"}, "ground_state": {"method": "r²SCAN+rVV10", "program": "dft", "energy_above_hull_meV_per_atom": 364, "magnetic_order": "none"}, "notes_on_the_results": {"notes": ["Every transition is moved up by 0.93 eV, which makes the least direct gap 4.04 eV, as in HSE06. The band gap in HSE06 is 3.98 eV, and without phonons nothing is absorbed between the two.", "The transition across r²SCAN+rVV10's least direct gap, at the zone-boundary point k = (0.5, 0.5, 0.5), is weak: its Kane energy 2|p|²/m is 0.11 eV, as a mean over polarisations. The first transition at that point whose mean Kane energy is 1 eV or more lies 0.38 eV higher.", "Some polarisation reaches 1 per μm at 4.04 eV, and each has done so by 4.63 eV. But they don't all reach it at once until 5.16 eV.", "Up to 11 eV, the mean ε₂, smoothed by 0.1 eV, has 7 peaks, of which the lowest in energy and the most prominent are 6.2 at 4.6 eV, 2.1 at 5.4 eV, 3.7 at 6.7 eV and 2.0 at 8.3 eV."]}, "run_times": {"this_property": ["HSE06 single point with band energies (36 atoms, 3×3×3 k-mesh, bands at 8 k-points): 21 s on 16 vCPUs (AMD EPYC).", "r²SCAN+rVV10 single point with independent-particle optics (36 atoms, 64 k-points, 154 bands, k·p interpolation between the k-points): 30 s on 16 vCPUs (AMD EPYC).", "r²SCAN+rVV10 single point with independent-particle optics (36 atoms, 64 k-points, 1 k-point for the optics, 51 empty bands): 23 s on 16 vCPUs (AMD EPYC).", "Together these used 20 vCPU-minutes."]}}